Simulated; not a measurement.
{"formula": "RhPb", "space_group": "P6/mmm", "property": "relaxed structure and ground state", "method": {"name": "vdW-DF3-opt2", "program": "VASP 6.6.1", "in_general": "The crystal is relaxed with density functional theory in VASP, a plane-wave PAW code, using vdW-DF3-opt2, a nonlocal van der Waals functional, with spin. DFT starts from a learned potential's guess (PET-MAD or PET-OMat) where that lies near the starting structure, and from the starting structure too where the guess goes far. A few collinear magnetic orders are tried wherever a moment survives, and the relaxation keeps the starting symmetry unless such an order lowers it. All this is at 0 K, for perfectly ordered crystals, without zero-point energy, spin–orbit coupling or a Hubbard U. VASP gives the energies, forces and stresses, and our own optimiser moves the atoms and the cell, with the stress corrected for the finite cutoff."}, "values": {"volume_Å3_per_atom": 21.09, "density_g_per_cm3": 12.21, "formation_energy_eV_per_atom": -0.03, "band_gap_eV": 0.0, "magnetic_order": "none"}, "structure": {"cell": {"a": 5.71, "c": 4.482}, "sites": [["Rh", "3f", 0.5, 0, 0], ["Pb", "1a", 0, 0, 0], ["Pb", "2d", "1/3", "2/3", 0.5]], "relaxed_in": "vdW-DF3-opt2", "starting_structure": "a measured one from the Crystallography Open Database", "before_relaxation": {"space_group": "P6/mmm", "cell": {"a": 5.678, "c": 4.428}, "sites": [["Rh", "3f", 0.5, 0, 0], ["Pb", "1a", 0, 0, 0], ["Pb", "2d", "1/3", "2/3", 0.5]]}}, "measured": ["Measured at an unlisted temperature: a = 5.678 Å and c = 4.428 Å (Zeitschrift für Metallkunde 63, 751, 1972; COD 1537877). The relaxed volume is 2.4% larger."], "notes_on_the_results": {"notes": ["Relaxed RhPb: space group P6/mmm, 6 atoms in the primitive cell, 21.09 Å³ per atom, 12.21 g/cm³", "Neighbours: Rh has 6 Pb (4 at 2.78 and 2 at 2.85 Å) and 4 Rh at 2.85 Å. Pb1 has 6 Rh at 2.85 Å. Pb2 has 6 Rh at 2.78 Å and 3 Pb at 3.30 Å.", "Formation energy: −0.030 eV per atom, from fcc Rh (space group Fm-3m) and fcc Pb (space group Fm-3m).", "Magnetism: no moments. No lower state came from starting with parallel spins.", "Band gap (vdW-DF3-opt2): none, so it is a metal. The density of states at the Fermi level, averaged over about 0.1 eV, is 0.36 per eV per atom."]}, "run_times": {"this_calculation": ["VASP, vdW-DF3-opt2 single point, 4 runs (6 atoms): from 35 s (252 k-points, light settings) to 2.0 min (441 k-points) on 16 vCPUs (AMD EPYC), summing to 4.5 min.", "The learned potential PET-OMat, finite-difference Hessian to precondition DFT's relaxation, 2 runs (6 atoms): 7 to 11 s each on 4 vCPUs (AMD EPYC).", "VASP, vdW-DF3-opt2 relaxation, 2 runs (6 atoms, 3 steps): 1.9 min (189 k-points) and 2.9 min (441 k-points) on 16 vCPUs (AMD EPYC).", "VASP, vdW-DF3-opt2 single point with band energies (6 atoms, 441 k-points, bands at 96 k-points): 2.1 min on 16 vCPUs (AMD EPYC).", "Together these used 3.1 vCPU-hours."]}}